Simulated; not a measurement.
{"formula": "WMoB2", "space_group": "I-4m2", "property": "Bader charges", "method": {"name": "r²SCAN, with Bader's analysis of the density", "program": "our DFT code", "known_error": "In our tests on over 100 crystals, our DFT code's and VASP's mean charges of an element differed by 0.01 e in the median, and by about 0.3 e at most, in perchlorates, where our DFT code's match a calculation with all the electrons."}, "notes": ["A Bader charge is not an oxidation state: in a salt it's usually smaller, and in an alloy it also counts how the atoms share the space.", "Our own script averages the atoms' charges, and gives any maximum of the density on a bond between two like atoms of a non-metal or metalloid to those atoms.", "Electrons between the atoms, as in an electride, count as an atom's unless the density has a maximum there.", "The values leave out spin–orbit coupling."], "values": {"mean_charges_e": {"W": 0.82, "Mo": 0.75, "B": -0.78}, "mean_basin_volumes_Å3": {"W": 12.8, "Mo": 12.5, "B": 8.0}}, "structure": {"cell": {"a": 3.122, "c": 16.936}, "sites": [["W", "4e", 0, 0, 0.1975], ["Mo", "4f", 0, 0.5, 0.0539], ["B", "4e", 0, 0, 0.3442], ["B", "4f", 0, 0.5, 0.5943]], "relaxed_in": "r²SCAN", "starting_structure": "a calculated one from the Open Quantum Materials Database"}, "ground_state": {"method": "r²SCAN", "program": "our DFT code", "energy_above_hull_meV_per_atom": 0, "magnetic_order": "none"}, "run_times": {"this_property": ["Our DFT code, r²SCAN single point with Bader charges (8 atoms, 1,024 k-points): 26 s on 4 vCPUs (AMD EPYC)."]}}